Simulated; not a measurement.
{"formula": "Ba2Co2Ge2N", "space_group": "P-1", "property": "Bader charges", "method": {"name": "r²SCAN, with Bader's analysis of the density", "program": "our DFT code", "known_error": "In our tests on over 100 crystals, our DFT code's and VASP's mean charges of an element differed by 0.01 e in the median, and by about 0.3 e at most, in perchlorates, where our DFT code's match a calculation with all the electrons."}, "notes": ["A Bader charge is not an oxidation state: in a salt it's usually smaller, and in an alloy it also counts how the atoms share the space.", "Our own script averages the atoms' charges, and gives any maximum of the density on a bond between two like atoms of a non-metal or metalloid to those atoms.", "Electrons between the atoms, as in an electride, count as an atom's unless the density has a maximum there.", "The remaining notes are on the crystal's structure and ground state.", "r²SCAN can give a metal moments that are too large, or that the real one lacks, and can choose the wrong order.", "r²SCAN puts the magnetic metals Cr, Fe and Co too low in energy beside many of their compounds, so this crystal's energy above the hull may be too high."], "caution": "The crystal's structure or ground state is in some doubt; see the notes after the results.", "values": {"mean_charges_e": {"Ba": 1.25, "Co": 0.02, "Ge": -0.62, "N": -1.3}, "mean_basin_volumes_Å3": {"Ba": 27.2, "Co": 15.3, "Ge": 25.7, "N": 13.7}}, "structure": {"cell": {"a": 4.196, "b": 6.125, "c": 6.518, "alpha": 99.55, "beta": 106.56, "gamma": 104.52}, "sites": [["Ba", "2i", 0.2568, 0.8052, 0.6843], ["Co", "2i", 0.0483, 0.2645, 0.9324], ["Ge", "2i", 0.4487, 0.6177, 0.1864], ["N", "1a", 0, 0, 0]], "relaxed_in": "r²SCAN", "starting_structure": "a calculated one from the Alexandria database"}, "ground_state": {"method": "r²SCAN", "program": "our DFT code", "energy_above_hull_meV_per_atom": 15, "magnetic_order": "antiferromagnetic"}, "notes_on_the_results": {"notes": ["The remaining notes are on the crystal's structure and ground state.", "The crystal's relaxation began in space group C2/m with 7 atoms in the primitive cell, and didn't keep that symmetry.", "Against the structure on which the magnetic orders were first compared, the lowest one's relaxation strains the crystal by up to 7.0% and shifts atoms by up to 0.23 Å."]}, "run_times": {"this_property": ["Our DFT code, r²SCAN single point with Bader charges (14 atoms, 384 k-points, spin-polarised): 2.4 min on 16 vCPUs (AMD EPYC)."]}}